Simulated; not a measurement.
{"formula": "TlAgIn2Cl8", "space_group": "R-3", "property": "refractive index and optical absorption", "method": {"name": "r²SCAN+rVV10 by independent particles, moved to HSE06's gap, without excitons, local fields, phonons or spin–orbit coupling", "program": "dft", "known_error": "In our tests on 54 crystals with direct gaps over 1.2 eV, it missed the refractive index measured below the gap by 3% on average, while Abbe numbers were about a quarter too high, and absorption near the edge was often only half the measured."}, "notes": ["If p, d or f levels of Tl form a band edge, spin–orbit coupling mixes them, which can brighten a weak or forbidden transition, though not one that parity forbids.", "The onsets rest on HSE06's gap, which is too narrow in such halides, and leave out excitons, which lower a real edge and so take back part of that error. In our tests on five, that gap lay from 1.5 eV under the measured edge of absorption to 0.3 above it.", "In our tests on five halides of Tl or Pb, HSE06's gap with the coupling was 0.4 to 1.0 eV narrower than the measured one.", "The remaining notes are on the crystal's structure and ground state.", "r²SCAN+rVV10 puts Cu's and Ag's filled d levels too high, so such a compound's gap is typically 1 to 2 eV too narrow, and can close."], "values": {"refractive_index_at_long_wavelengths": 1.86, "electronic_permittivity": 3.45, "refractive_index_at_589_nm": 1.9, "refractive_index_at_589_nm_by_polarisation": {"across c": 1.9, "along c": 1.89}, "birefringence_at_long_wavelengths": 0.013, "birefringence_at_589_nm": 0.015, "abbe_number": 29, "onset_of_direct_absorption_at_1_per_μm_eV": 4.4, "onset_above_band_gap_eV": 0.36, "onset_of_direct_absorption_at_10_per_μm_eV": 4.79, "direct_absorption_at_589_nm_per_μm": 0, "efficiency_of_an_ideal_solar_cell_0.5_μm_thick_by_direct_absorption_percent": 0.0}, "structure": {"cell": {"a": 6.502, "c": 26.784}, "sites": [["Tl", "3a", 0, 0, 0], ["Ag", "3b", 0, 0, 0.5], ["In", "6c", 0, 0, 0.2488], ["Cl", "6c", 0, 0, 0.3374], ["Cl", "18f", 0.0043, 0.3072, 0.109]], "relaxed_in": "r²SCAN+rVV10", "starting_structure": "a calculated one from the Alexandria database"}, "ground_state": {"method": "r²SCAN+rVV10", "program": "dft", "energy_above_hull_meV_per_atom": 64, "magnetic_order": "none"}, "notes_on_the_results": {"notes": ["Every transition is moved up by 1.07 eV, which makes the least direct gap 4.04 eV, as in HSE06. That is also its band gap, to within 0.02 eV.", "The transition across r²SCAN+rVV10's least direct gap, at Γ, is forbidden or nearly so: its Kane energy 2|p|²/m is under 0.01 eV. The first transition at that point whose mean Kane energy is 1 eV or more lies 0.78 eV higher.", "Direct absorption that is under 1 per μm, but can still matter in a thick piece, begins at the least direct gap of 4.04 eV.", "The polarisations' onsets lie close together: their spread, from where one reaches 1 per μm to where all do, is 0.07 eV.", "Up to 11 eV, the mean ε₂, smoothed by 0.1 eV, has 5 peaks, of which the lowest in energy and the most prominent are 1.4 at 4.9 eV, 2.9 at 6.0 eV, 3.7 at 6.9 eV and 4.1 at 9.9 eV."]}, "run_times": {"this_property": ["HSE06 single point (12 atoms, 32 k-points): 20 s on 16 vCPUs (Intel Xeon).", "r²SCAN+rVV10 single point with independent-particle optics (12 atoms, 81 k-points, 116 bands, k·p interpolation between the k-points): 57 s on 4 vCPUs (Intel Xeon).", "r²SCAN+rVV10 single point with independent-particle optics (12 atoms, 81 k-points, 1 k-point for the optics, 26 empty bands): 42 s on 4 vCPUs (Intel Xeon).", "Together these used 12 vCPU-minutes."]}}